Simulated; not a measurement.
{"series": "A molecule breaks one of a surface atom's bonds (the proton's relay: none; the surface: Si(110), with one H on each top Si atom; the site: 1; the bond: to *SiH (a chain bond); the atom's end groups: H; the atom's bonds to the solid: 3)", "what_changes": "the etchant", "about": "These values are gathered from the members' own records, and the series may have further members that aren't given here. A pair of members is compared in the methods that have both. The methods disagree on it if two put it in opposite orders, each by more than any stated margin, and it's otherwise too close to tell if one is within that margin. Signs are counted likewise. A percentage is null where the mean size is within the margin. Agreement between methods doesn't show that they're right.", "quantities": [{"quantity": "the barrier from the lowest earlier minimum on the surface to the saddle, in eV", "methods_and_checks": [{"for": ["Br₂", "Cl₂", "H₂O₂"], "about": "Plane-wave PAW DFT on slabs in VASP 6.6.1, with no zero-point terms. A learned potential proposed the structures, r²SCAN+rVV10 converged them, and any other method is a single point on those. Where 17 saddles from the same search were set against experiments, mostly for small molecules on silicon and metals, r²SCAN+rVV10's energy from the gas was off by 0.38 eV on average (70% of their mean size), and too low in 16. Against seven measured activation energies of eliminations from silanes, halodisilanes and germanes in the gas, r²SCAN+rVV10 with zero-point terms was off by 0.18 eV on average (8%), and missed our mark on the changes between like reactions (0.28 eV off, or about 100% of their mean size). On those molecules ωB97M-V (7%) and CCSD(T) (5%) met our marks. The highest step of one atom's removal didn't predict the measured activation energies of eight whole etches of Si and SiO₂, and missed our mark. Three of those, all by halogens or their atoms, had a stage for which no path to a stable product was found, and the other five were off by 0.8 eV on average (about 80%). These checks, and any counts of repeated searches, are from calculations in our DFT code, another code. The quickest 26 of 28 steps that were searched afresh in both codes had the same sort of outcome, though in one a search found only a part of the path. Their r²SCAN+rVV10 barriers and other energies differed by a mean 0.018 eV (under 2%), and by at most 0.05 eV but for two reaction energies (0.13 and 0.28 eV), whose searches probably found different products. The other 2 weren't compared. RPBE has no dispersion term, so can put a state that dispersion binds, as it does a large adsorbed molecule, far too high. The methods' agreement is therefore also counted without it."}, {"for": ["F₂", "HBr", "HCl", "HF", "H₂", "H₂O", "NH₃"], "about": "Plane-wave PAW DFT on slabs in VASP 6.6.1, with no zero-point terms. A learned potential proposed the structures, r²SCAN+rVV10 converged them, and any other method is a single point on those. Where 17 saddles from the same search were set against experiments, mostly for small molecules on silicon and metals, r²SCAN+rVV10's energy from the gas was off by 0.38 eV on average (70% of their mean size), and too low in 16. Against seven measured activation energies of eliminations from silanes, halodisilanes and germanes in the gas, r²SCAN+rVV10 with zero-point terms was off by 0.18 eV on average (8%), and missed our mark on the changes between like reactions (0.28 eV off, or about 100% of their mean size). On those molecules ωB97M-V (7%) and CCSD(T) (5%) met our marks. The highest step of one atom's removal didn't predict the measured activation energies of eight whole etches of Si and SiO₂, and missed our mark. Three of those, all by halogens or their atoms, had a stage for which no path to a stable product was found, and the other five were off by 0.8 eV on average (about 80%). These checks, and any counts of repeated searches, are from calculations in our DFT code, another code. The quickest 26 of 28 steps that were searched afresh in both codes had the same sort of outcome, though in one a search found only a part of the path. Their r²SCAN+rVV10 barriers and other energies differed by a mean 0.018 eV (under 2%), and by at most 0.05 eV but for two reaction energies (0.13 and 0.28 eV), whose searches probably found different products. The other 2 weren't compared. RPBE has no dispersion term, so can put a state that dispersion binds, as it does a large adsorbed molecule, far too high. The methods' agreement is therefore also counted without it. A value “on a cluster” is a hybrid's on the slab, corrected to the named method on a cluster that is cut from it, and so isn't independent of that hybrid's."}], "members": [{"member": "Br₂", "note": "No path was found. A search for the etchant's first reaction there has a record of its own."}, {"member": "Cl₂", "note": "No path was found. A search for the etchant's first reaction there has a record of its own."}, {"member": "F₂", "note": "A path with no barrier was found. A search for the etchant's first reaction there has a record of its own. Its path was found by leading the etchant in along one line, and a free one may react elsewhere first. Its molecule's second half binds only later, and may well land elsewhere."}, {"member": "HBr", "r²SCAN+rVV10": 1.59, "CCSD(T) on a cluster": 1.86, "HSE06-D3(BJ)": 1.68, "rev-vdW-DF2": 1.47, "RPBE": 1.69, "ωB97M-V on a cluster": 1.76}, {"member": "HCl", "r²SCAN+rVV10": 1.79, "CCSD(T) on a cluster": 2.09, "HSE06-D3(BJ)": 1.91, "rev-vdW-DF2": 1.67, "RPBE": 1.89, "ωB97M-V on a cluster": 1.99}, {"member": "HF", "r²SCAN+rVV10": 1.9, "CCSD(T) on a cluster": 2.26, "HSE06-D3(BJ)": 2.08, "rev-vdW-DF2": 1.79, "RPBE": 1.97, "ωB97M-V on a cluster": 2.11}, {"member": "H₂", "r²SCAN+rVV10": 2.88, "CCSD(T) on a cluster": 3.2, "HSE06-D3(BJ)": 2.92, "rev-vdW-DF2": 2.83, "RPBE": 3.02, "ωB97M-V on a cluster": 3.13}, {"member": "H₂O", "r²SCAN+rVV10": 1.83, "CCSD(T) on a cluster": 2.07, "HSE06-D3(BJ)": 1.88, "rev-vdW-DF2": 1.76, "RPBE": 2.11, "ωB97M-V on a cluster": 1.94}, {"member": "H₂O₂", "note": "No path was found. A search for the etchant's first reaction there has a record of its own."}, {"member": "NH₃", "r²SCAN+rVV10": 1.82, "CCSD(T) on a cluster": 1.99, "HSE06-D3(BJ)": 1.81, "rev-vdW-DF2": 1.76, "RPBE": 2.14, "ωB97M-V on a cluster": 1.9}], "agreement": {"margin": 0.03, "all methods but CCSD(T) on a cluster and RPBE and ωB97M-V on a cluster": {"on_each_member's_sign": {"agree": 6, "disagree": 0}, "on_each_pair's_order": {"agree": 10, "disagree": 1, "too_close_to_tell": 4}}, "all methods": {"on_each_member's_sign": {"agree": 6, "disagree": 0}, "on_each_pair's_order": {"agree": 10, "disagree": 4, "too_close_to_tell": 1}}, "HSE06-D3(BJ) against r²SCAN+rVV10": {"on_each_member's_sign": {"agree": 6, "disagree": 0}, "on_each_pair's_order": {"agree": 12, "disagree": 0, "too_close_to_tell": 3}, "mean_difference": 0.0783, "mean_absolute_difference_as_percent_of_the_mean_size": 4.1, "mean_absolute_difference_in_changes_between_members_as_percent_of_their_mean_size": 18.1}, "rev-vdW-DF2 against r²SCAN+rVV10": {"on_each_member's_sign": {"agree": 6, "disagree": 0}, "on_each_pair's_order": {"agree": 11, "disagree": 0, "too_close_to_tell": 4}, "mean_difference": -0.0883, "mean_absolute_difference_as_percent_of_the_mean_size": 4.5, "mean_absolute_difference_in_changes_between_members_as_percent_of_their_mean_size": 8.4}, "CCSD(T) on a cluster against r²SCAN+rVV10": {"on_each_member's_sign": {"agree": 6, "disagree": 0}, "on_each_pair's_order": {"agree": 12, "disagree": 0, "too_close_to_tell": 3}, "mean_difference": 0.277, "mean_absolute_difference_as_percent_of_the_mean_size": 14.1, "mean_absolute_difference_in_changes_between_members_as_percent_of_their_mean_size": 18.0}, "RPBE against r²SCAN+rVV10": {"on_each_member's_sign": {"agree": 6, "disagree": 0}, "on_each_pair's_order": {"agree": 11, "disagree": 2, "too_close_to_tell": 2}, "mean_difference": 0.168, "mean_absolute_difference_as_percent_of_the_mean_size": 8.6, "mean_absolute_difference_in_changes_between_members_as_percent_of_their_mean_size": 27.0}, "ωB97M-V on a cluster against r²SCAN+rVV10": {"on_each_member's_sign": {"agree": 6, "disagree": 0}, "on_each_pair's_order": {"agree": 12, "disagree": 1, "too_close_to_tell": 2}, "mean_difference": 0.17, "mean_absolute_difference_as_percent_of_the_mean_size": 8.6, "mean_absolute_difference_in_changes_between_members_as_percent_of_their_mean_size": 17.4}}}, {"quantity": "the largest rise on the whole way from the reactants to the products, any desorption included, in eV", "methods_and_checks": [{"for": ["Br₂", "Cl₂", "H₂O₂"], "about": "Plane-wave PAW DFT on slabs in VASP 6.6.1, with no zero-point terms. A learned potential proposed the structures, r²SCAN+rVV10 converged them, and any other method is a single point on those. Where 17 saddles from the same search were set against experiments, mostly for small molecules on silicon and metals, r²SCAN+rVV10's energy from the gas was off by 0.38 eV on average (70% of their mean size), and too low in 16. Against seven measured activation energies of eliminations from silanes, halodisilanes and germanes in the gas, r²SCAN+rVV10 with zero-point terms was off by 0.18 eV on average (8%), and missed our mark on the changes between like reactions (0.28 eV off, or about 100% of their mean size). On those molecules ωB97M-V (7%) and CCSD(T) (5%) met our marks. The highest step of one atom's removal didn't predict the measured activation energies of eight whole etches of Si and SiO₂, and missed our mark. Three of those, all by halogens or their atoms, had a stage for which no path to a stable product was found, and the other five were off by 0.8 eV on average (about 80%). These checks, and any counts of repeated searches, are from calculations in our DFT code, another code. The quickest 26 of 28 steps that were searched afresh in both codes had the same sort of outcome, though in one a search found only a part of the path. Their r²SCAN+rVV10 barriers and other energies differed by a mean 0.018 eV (under 2%), and by at most 0.05 eV but for two reaction energies (0.13 and 0.28 eV), whose searches probably found different products. The other 2 weren't compared. RPBE has no dispersion term, so can put a state that dispersion binds, as it does a large adsorbed molecule, far too high. The methods' agreement is therefore also counted without it."}, {"for": ["F₂", "HBr", "HCl", "HF", "H₂", "H₂O", "NH₃"], "about": "Plane-wave PAW DFT on slabs in VASP 6.6.1, with no zero-point terms. A learned potential proposed the structures, r²SCAN+rVV10 converged them, and any other method is a single point on those. Where 17 saddles from the same search were set against experiments, mostly for small molecules on silicon and metals, r²SCAN+rVV10's energy from the gas was off by 0.38 eV on average (70% of their mean size), and too low in 16. Against seven measured activation energies of eliminations from silanes, halodisilanes and germanes in the gas, r²SCAN+rVV10 with zero-point terms was off by 0.18 eV on average (8%), and missed our mark on the changes between like reactions (0.28 eV off, or about 100% of their mean size). On those molecules ωB97M-V (7%) and CCSD(T) (5%) met our marks. The highest step of one atom's removal didn't predict the measured activation energies of eight whole etches of Si and SiO₂, and missed our mark. Three of those, all by halogens or their atoms, had a stage for which no path to a stable product was found, and the other five were off by 0.8 eV on average (about 80%). These checks, and any counts of repeated searches, are from calculations in our DFT code, another code. The quickest 26 of 28 steps that were searched afresh in both codes had the same sort of outcome, though in one a search found only a part of the path. Their r²SCAN+rVV10 barriers and other energies differed by a mean 0.018 eV (under 2%), and by at most 0.05 eV but for two reaction energies (0.13 and 0.28 eV), whose searches probably found different products. The other 2 weren't compared. RPBE has no dispersion term, so can put a state that dispersion binds, as it does a large adsorbed molecule, far too high. The methods' agreement is therefore also counted without it. A value “on a cluster” is a hybrid's on the slab, corrected to the named method on a cluster that is cut from it, and so isn't independent of that hybrid's."}], "members": [{"member": "Br₂", "note": "No path was found. A search for the etchant's first reaction there has a record of its own."}, {"member": "Cl₂", "note": "No path was found. A search for the etchant's first reaction there has a record of its own."}, {"member": "F₂", "note": "No saddle was found. Its own record lists a doubt. A search for the etchant's first reaction there has a record of its own. Its path was found by leading the etchant in along one line, and a free one may react elsewhere first. Its molecule's second half binds only later, and may well land elsewhere.", "r²SCAN+rVV10": 0.0}, {"member": "HBr", "r²SCAN+rVV10": 1.59, "CCSD(T) on a cluster": 1.86, "HSE06-D3(BJ)": 1.68, "rev-vdW-DF2": 1.47, "RPBE": 1.74, "ωB97M-V on a cluster": 1.76}, {"member": "HCl", "r²SCAN+rVV10": 1.79, "CCSD(T) on a cluster": 2.09, "HSE06-D3(BJ)": 1.91, "rev-vdW-DF2": 1.67, "RPBE": 1.93, "ωB97M-V on a cluster": 1.99}, {"member": "HF", "r²SCAN+rVV10": 1.9, "CCSD(T) on a cluster": 2.26, "HSE06-D3(BJ)": 2.08, "rev-vdW-DF2": 1.79, "RPBE": 1.97, "ωB97M-V on a cluster": 2.11}, {"member": "H₂", "r²SCAN+rVV10": 2.88, "CCSD(T) on a cluster": 3.2, "HSE06-D3(BJ)": 2.92, "rev-vdW-DF2": 2.83, "RPBE": 3.02, "ωB97M-V on a cluster": 3.13}, {"member": "H₂O", "r²SCAN+rVV10": 1.83, "CCSD(T) on a cluster": 2.07, "HSE06-D3(BJ)": 1.88, "rev-vdW-DF2": 1.76, "RPBE": 2.16, "ωB97M-V on a cluster": 1.94}, {"member": "H₂O₂", "note": "No path was found. A search for the etchant's first reaction there has a record of its own."}, {"member": "NH₃", "r²SCAN+rVV10": 1.82, "CCSD(T) on a cluster": 1.99, "HSE06-D3(BJ)": 1.81, "rev-vdW-DF2": 1.76, "RPBE": 2.21, "ωB97M-V on a cluster": 1.9}], "agreement": {"margin": 0.03, "all methods but CCSD(T) on a cluster and RPBE and ωB97M-V on a cluster": {"on_each_member's_sign": {"agree": 6, "disagree": 0}, "on_each_pair's_order": {"agree": 10, "disagree": 1, "too_close_to_tell": 4}}, "all methods": {"on_each_member's_sign": {"agree": 6, "disagree": 0}, "on_each_pair's_order": {"agree": 10, "disagree": 5}}, "HSE06-D3(BJ) against r²SCAN+rVV10": {"on_each_member's_sign": {"agree": 6, "disagree": 0}, "on_each_pair's_order": {"agree": 12, "disagree": 0, "too_close_to_tell": 3}, "mean_difference": 0.0783, "mean_absolute_difference_as_percent_of_the_mean_size": 4.1, "mean_absolute_difference_in_changes_between_members_as_percent_of_their_mean_size": 18.1}, "rev-vdW-DF2 against r²SCAN+rVV10": {"on_each_member's_sign": {"agree": 6, "disagree": 0}, "on_each_pair's_order": {"agree": 11, "disagree": 0, "too_close_to_tell": 4}, "mean_difference": -0.0883, "mean_absolute_difference_as_percent_of_the_mean_size": 4.5, "mean_absolute_difference_in_changes_between_members_as_percent_of_their_mean_size": 8.4}, "CCSD(T) on a cluster against r²SCAN+rVV10": {"on_each_member's_sign": {"agree": 6, "disagree": 0}, "on_each_pair's_order": {"agree": 12, "disagree": 0, "too_close_to_tell": 3}, "mean_difference": 0.277, "mean_absolute_difference_as_percent_of_the_mean_size": 14.1, "mean_absolute_difference_in_changes_between_members_as_percent_of_their_mean_size": 18.0}, "RPBE against r²SCAN+rVV10": {"on_each_member's_sign": {"agree": 6, "disagree": 0}, "on_each_pair's_order": {"agree": 11, "disagree": 2, "too_close_to_tell": 2}, "mean_difference": 0.203, "mean_absolute_difference_as_percent_of_the_mean_size": 10.3, "mean_absolute_difference_in_changes_between_members_as_percent_of_their_mean_size": 32.1}, "ωB97M-V on a cluster against r²SCAN+rVV10": {"on_each_member's_sign": {"agree": 6, "disagree": 0}, "on_each_pair's_order": {"agree": 12, "disagree": 1, "too_close_to_tell": 2}, "mean_difference": 0.17, "mean_absolute_difference_as_percent_of_the_mean_size": 8.6, "mean_absolute_difference_in_changes_between_members_as_percent_of_their_mean_size": 17.4}}}, {"quantity": "the saddle's energy from the gas, in eV", "methods_and_checks": [{"for": ["Br₂", "Cl₂", "H₂O₂"], "about": "Plane-wave PAW DFT on slabs in VASP 6.6.1, with no zero-point terms. A learned potential proposed the structures, r²SCAN+rVV10 converged them, and any other method is a single point on those. Where 17 saddles from the same search were set against experiments, mostly for small molecules on silicon and metals, r²SCAN+rVV10's energy from the gas was off by 0.38 eV on average (70% of their mean size), and too low in 16. Against seven measured activation energies of eliminations from silanes, halodisilanes and germanes in the gas, r²SCAN+rVV10 with zero-point terms was off by 0.18 eV on average (8%), and missed our mark on the changes between like reactions (0.28 eV off, or about 100% of their mean size). On those molecules ωB97M-V (7%) and CCSD(T) (5%) met our marks. The highest step of one atom's removal didn't predict the measured activation energies of eight whole etches of Si and SiO₂, and missed our mark. Three of those, all by halogens or their atoms, had a stage for which no path to a stable product was found, and the other five were off by 0.8 eV on average (about 80%). These checks, and any counts of repeated searches, are from calculations in our DFT code, another code. The quickest 26 of 28 steps that were searched afresh in both codes had the same sort of outcome, though in one a search found only a part of the path. Their r²SCAN+rVV10 barriers and other energies differed by a mean 0.018 eV (under 2%), and by at most 0.05 eV but for two reaction energies (0.13 and 0.28 eV), whose searches probably found different products. The other 2 weren't compared. RPBE has no dispersion term, so can put a state that dispersion binds, as it does a large adsorbed molecule, far too high. The methods' agreement is therefore also counted without it."}, {"for": ["F₂", "HBr", "HCl", "HF", "H₂", "H₂O", "NH₃"], "about": "Plane-wave PAW DFT on slabs in VASP 6.6.1, with no zero-point terms. A learned potential proposed the structures, r²SCAN+rVV10 converged them, and any other method is a single point on those. Where 17 saddles from the same search were set against experiments, mostly for small molecules on silicon and metals, r²SCAN+rVV10's energy from the gas was off by 0.38 eV on average (70% of their mean size), and too low in 16. Against seven measured activation energies of eliminations from silanes, halodisilanes and germanes in the gas, r²SCAN+rVV10 with zero-point terms was off by 0.18 eV on average (8%), and missed our mark on the changes between like reactions (0.28 eV off, or about 100% of their mean size). On those molecules ωB97M-V (7%) and CCSD(T) (5%) met our marks. The highest step of one atom's removal didn't predict the measured activation energies of eight whole etches of Si and SiO₂, and missed our mark. Three of those, all by halogens or their atoms, had a stage for which no path to a stable product was found, and the other five were off by 0.8 eV on average (about 80%). These checks, and any counts of repeated searches, are from calculations in our DFT code, another code. The quickest 26 of 28 steps that were searched afresh in both codes had the same sort of outcome, though in one a search found only a part of the path. Their r²SCAN+rVV10 barriers and other energies differed by a mean 0.018 eV (under 2%), and by at most 0.05 eV but for two reaction energies (0.13 and 0.28 eV), whose searches probably found different products. The other 2 weren't compared. RPBE has no dispersion term, so can put a state that dispersion binds, as it does a large adsorbed molecule, far too high. The methods' agreement is therefore also counted without it. A value “on a cluster” is a hybrid's on the slab, corrected to the named method on a cluster that is cut from it, and so isn't independent of that hybrid's."}], "members": [{"member": "Br₂", "note": "No path was found. A search for the etchant's first reaction there has a record of its own."}, {"member": "Cl₂", "note": "No path was found. A search for the etchant's first reaction there has a record of its own."}, {"member": "F₂", "note": "A path with no barrier was found. A search for the etchant's first reaction there has a record of its own. Its path was found by leading the etchant in along one line, and a free one may react elsewhere first. Its molecule's second half binds only later, and may well land elsewhere."}, {"member": "HBr", "r²SCAN+rVV10": 1.43, "CCSD(T) on a cluster": 1.7, "HSE06-D3(BJ)": 1.48, "rev-vdW-DF2": 1.31, "RPBE": 1.74, "ωB97M-V on a cluster": 1.61}, {"member": "HCl", "r²SCAN+rVV10": 1.65, "CCSD(T) on a cluster": 1.96, "HSE06-D3(BJ)": 1.74, "rev-vdW-DF2": 1.52, "RPBE": 1.93, "ωB97M-V on a cluster": 1.85}, {"member": "HF", "r²SCAN+rVV10": 1.74, "CCSD(T) on a cluster": 2.16, "HSE06-D3(BJ)": 1.94, "rev-vdW-DF2": 1.65, "RPBE": 1.97, "ωB97M-V on a cluster": 1.98}, {"member": "H₂", "r²SCAN+rVV10": 2.85, "CCSD(T) on a cluster": 3.16, "HSE06-D3(BJ)": 2.87, "rev-vdW-DF2": 2.79, "RPBE": 3.04, "ωB97M-V on a cluster": 3.09}, {"member": "H₂O", "r²SCAN+rVV10": 1.68, "CCSD(T) on a cluster": 1.95, "HSE06-D3(BJ)": 1.75, "rev-vdW-DF2": 1.63, "RPBE": 2.16, "ωB97M-V on a cluster": 1.81}, {"member": "H₂O₂", "note": "No path was found. A search for the etchant's first reaction there has a record of its own."}, {"member": "NH₃", "r²SCAN+rVV10": 1.66, "CCSD(T) on a cluster": 1.84, "HSE06-D3(BJ)": 1.65, "rev-vdW-DF2": 1.6, "RPBE": 2.21, "ωB97M-V on a cluster": 1.73}], "agreement": {"margin": 0.03, "all methods but CCSD(T) on a cluster and RPBE and ωB97M-V on a cluster": {"on_each_member's_sign": {"agree": 6, "disagree": 0}, "on_each_pair's_order": {"agree": 11, "disagree": 1, "too_close_to_tell": 3}}, "all methods": {"on_each_member's_sign": {"agree": 6, "disagree": 0}, "on_each_pair's_order": {"agree": 10, "disagree": 5}}, "HSE06-D3(BJ) against r²SCAN+rVV10": {"on_each_member's_sign": {"agree": 6, "disagree": 0}, "on_each_pair's_order": {"agree": 12, "disagree": 0, "too_close_to_tell": 3}, "mean_difference": 0.07, "mean_absolute_difference_as_percent_of_the_mean_size": 4.0, "mean_absolute_difference_in_changes_between_members_as_percent_of_their_mean_size": 17.3}, "rev-vdW-DF2 against r²SCAN+rVV10": {"on_each_member's_sign": {"agree": 6, "disagree": 0}, "on_each_pair's_order": {"agree": 11, "disagree": 0, "too_close_to_tell": 4}, "mean_difference": -0.085, "mean_absolute_difference_as_percent_of_the_mean_size": 4.6, "mean_absolute_difference_in_changes_between_members_as_percent_of_their_mean_size": 8.3}, "CCSD(T) on a cluster against r²SCAN+rVV10": {"on_each_member's_sign": {"agree": 6, "disagree": 0}, "on_each_pair's_order": {"agree": 12, "disagree": 0, "too_close_to_tell": 3}, "mean_difference": 0.293, "mean_absolute_difference_as_percent_of_the_mean_size": 16.0, "mean_absolute_difference_in_changes_between_members_as_percent_of_their_mean_size": 18.4}, "RPBE against r²SCAN+rVV10": {"on_each_member's_sign": {"agree": 6, "disagree": 0}, "on_each_pair's_order": {"agree": 10, "disagree": 2, "too_close_to_tell": 3}, "mean_difference": 0.34, "mean_absolute_difference_as_percent_of_the_mean_size": 18.5, "mean_absolute_difference_in_changes_between_members_as_percent_of_their_mean_size": 34.9}, "ωB97M-V on a cluster against r²SCAN+rVV10": {"on_each_member's_sign": {"agree": 6, "disagree": 0}, "on_each_pair's_order": {"agree": 12, "disagree": 0, "too_close_to_tell": 3}, "mean_difference": 0.177, "mean_absolute_difference_as_percent_of_the_mean_size": 9.6, "mean_absolute_difference_in_changes_between_members_as_percent_of_their_mean_size": 16.2}}}, {"quantity": "the adsorption energy, in eV", "methods_and_checks": [{"for": ["Br₂"], "about": "Plane-wave PAW DFT on slabs in VASP 6.6.1, with no zero-point terms. A learned potential proposed the structures, r²SCAN+rVV10 converged them, and any other method is a single point on those. Where 17 saddles from the same search were set against experiments, mostly for small molecules on silicon and metals, r²SCAN+rVV10's energy from the gas was off by 0.38 eV on average (70% of their mean size), and too low in 16. Against seven measured activation energies of eliminations from silanes, halodisilanes and germanes in the gas, r²SCAN+rVV10 with zero-point terms was off by 0.18 eV on average (8%), and missed our mark on the changes between like reactions (0.28 eV off, or about 100% of their mean size). On those molecules ωB97M-V (7%) and CCSD(T) (5%) met our marks. The highest step of one atom's removal didn't predict the measured activation energies of eight whole etches of Si and SiO₂, and missed our mark. Three of those, all by halogens or their atoms, had a stage for which no path to a stable product was found, and the other five were off by 0.8 eV on average (about 80%). These checks, and any counts of repeated searches, are from calculations in our DFT code, another code. The quickest 26 of 28 steps that were searched afresh in both codes had the same sort of outcome, though in one a search found only a part of the path. Their r²SCAN+rVV10 barriers and other energies differed by a mean 0.018 eV (under 2%), and by at most 0.05 eV but for two reaction energies (0.13 and 0.28 eV), whose searches probably found different products. The other 2 weren't compared. RPBE has no dispersion term, so can put a state that dispersion binds, as it does a large adsorbed molecule, far too high. The methods' agreement is therefore also counted without it."}, {"for": ["HBr", "HCl", "HF", "H₂", "H₂O", "NH₃"], "about": "Plane-wave PAW DFT on slabs in VASP 6.6.1, with no zero-point terms. A learned potential proposed the structures, r²SCAN+rVV10 converged them, and any other method is a single point on those. Where 17 saddles from the same search were set against experiments, mostly for small molecules on silicon and metals, r²SCAN+rVV10's energy from the gas was off by 0.38 eV on average (70% of their mean size), and too low in 16. Against seven measured activation energies of eliminations from silanes, halodisilanes and germanes in the gas, r²SCAN+rVV10 with zero-point terms was off by 0.18 eV on average (8%), and missed our mark on the changes between like reactions (0.28 eV off, or about 100% of their mean size). On those molecules ωB97M-V (7%) and CCSD(T) (5%) met our marks. The highest step of one atom's removal didn't predict the measured activation energies of eight whole etches of Si and SiO₂, and missed our mark. Three of those, all by halogens or their atoms, had a stage for which no path to a stable product was found, and the other five were off by 0.8 eV on average (about 80%). These checks, and any counts of repeated searches, are from calculations in our DFT code, another code. The quickest 26 of 28 steps that were searched afresh in both codes had the same sort of outcome, though in one a search found only a part of the path. Their r²SCAN+rVV10 barriers and other energies differed by a mean 0.018 eV (under 2%), and by at most 0.05 eV but for two reaction energies (0.13 and 0.28 eV), whose searches probably found different products. The other 2 weren't compared. RPBE has no dispersion term, so can put a state that dispersion binds, as it does a large adsorbed molecule, far too high. The methods' agreement is therefore also counted without it. A value “on a cluster” is a hybrid's on the slab, corrected to the named method on a cluster that is cut from it, and so isn't independent of that hybrid's."}], "members": [{"member": "Br₂", "note": "Its own record lists a doubt. A search for the etchant's first reaction there has a record of its own.", "r²SCAN+rVV10": -0.3, "HSE06-D3(BJ)": -0.33, "rev-vdW-DF2": -0.34, "RPBE": 0.01}, {"member": "HBr", "r²SCAN+rVV10": -0.15, "CCSD(T) on a cluster": -0.15, "HSE06-D3(BJ)": -0.2, "rev-vdW-DF2": -0.17, "RPBE": 0.05, "ωB97M-V on a cluster": -0.15}, {"member": "HCl", "r²SCAN+rVV10": -0.14, "CCSD(T) on a cluster": -0.13, "HSE06-D3(BJ)": -0.17, "rev-vdW-DF2": -0.15, "RPBE": 0.04, "ωB97M-V on a cluster": -0.14}, {"member": "HF", "r²SCAN+rVV10": -0.16, "CCSD(T) on a cluster": -0.1, "HSE06-D3(BJ)": -0.14, "rev-vdW-DF2": -0.14, "RPBE": 0.0, "ωB97M-V on a cluster": -0.13}, {"member": "H₂", "r²SCAN+rVV10": -0.03, "CCSD(T) on a cluster": -0.04, "HSE06-D3(BJ)": -0.05, "rev-vdW-DF2": -0.04, "RPBE": 0.01, "ωB97M-V on a cluster": -0.04}, {"member": "H₂O", "r²SCAN+rVV10": -0.14, "CCSD(T) on a cluster": -0.11, "HSE06-D3(BJ)": -0.12, "rev-vdW-DF2": -0.13, "RPBE": 0.05, "ωB97M-V on a cluster": -0.13}, {"member": "NH₃", "r²SCAN+rVV10": -0.16, "CCSD(T) on a cluster": -0.15, "HSE06-D3(BJ)": -0.16, "rev-vdW-DF2": -0.16, "RPBE": 0.06, "ωB97M-V on a cluster": -0.17}], "agreement": {"margin": 0.03, "all methods but RPBE and CCSD(T) on a cluster and ωB97M-V on a cluster": {"on_each_member's_sign": {"agree": 6, "disagree": 0, "too_close_to_tell": 1}, "on_each_pair's_order": {"agree": 11, "disagree": 0, "too_close_to_tell": 10}}, "all methods": {"on_each_member's_sign": {"agree": 0, "disagree": 4, "too_close_to_tell": 3}, "on_each_pair's_order": {"agree": 3, "disagree": 5, "too_close_to_tell": 13}}, "HSE06-D3(BJ) against r²SCAN+rVV10": {"on_each_member's_sign": {"agree": 6, "disagree": 0, "too_close_to_tell": 1}, "on_each_pair's_order": {"agree": 11, "disagree": 0, "too_close_to_tell": 10}, "mean_difference": -0.0129, "mean_absolute_difference_as_percent_of_the_mean_size": 15.7, "mean_absolute_difference_in_changes_between_members_as_percent_of_their_mean_size": 39.1}, "rev-vdW-DF2 against r²SCAN+rVV10": {"on_each_member's_sign": {"agree": 6, "disagree": 0, "too_close_to_tell": 1}, "on_each_pair's_order": {"agree": 11, "disagree": 0, "too_close_to_tell": 10}, "mean_difference": -0.00714, "mean_absolute_difference_as_percent_of_the_mean_size": 10.2, "mean_absolute_difference_in_changes_between_members_as_percent_of_their_mean_size": 28.7}, "RPBE against r²SCAN+rVV10": {"on_each_member's_sign": {"agree": 0, "disagree": 4, "too_close_to_tell": 3}, "on_each_pair's_order": {"agree": 3, "disagree": 3, "too_close_to_tell": 15}, "mean_difference": 0.186, "mean_absolute_difference_as_percent_of_the_mean_size": 120.4, "mean_absolute_difference_in_changes_between_members_as_percent_of_their_mean_size": 109.2}, "CCSD(T) on a cluster against r²SCAN+rVV10": {"on_each_member's_sign": {"agree": 5, "disagree": 0, "too_close_to_tell": 1}, "on_each_pair's_order": {"agree": 5, "disagree": 0, "too_close_to_tell": 10}, "mean_difference": 0.0167, "mean_absolute_difference_as_percent_of_the_mean_size": 15.4, "mean_absolute_difference_in_changes_between_members_as_percent_of_their_mean_size": 61.1}, "ωB97M-V on a cluster against r²SCAN+rVV10": {"on_each_member's_sign": {"agree": 5, "disagree": 0, "too_close_to_tell": 1}, "on_each_pair's_order": {"agree": 5, "disagree": 0, "too_close_to_tell": 10}, "mean_difference": 0.00333, "mean_absolute_difference_as_percent_of_the_mean_size": 7.7, "mean_absolute_difference_in_changes_between_members_as_percent_of_their_mean_size": 36.1}}}, {"quantity": "the reaction energy, in eV", "methods_and_checks": [{"for": ["Br₂", "Cl₂", "H₂O₂"], "about": "Plane-wave PAW DFT on slabs in VASP 6.6.1, with no zero-point terms. A learned potential proposed the structures, r²SCAN+rVV10 converged them, and any other method is a single point on those. Where 17 saddles from the same search were set against experiments, mostly for small molecules on silicon and metals, r²SCAN+rVV10's energy from the gas was off by 0.38 eV on average (70% of their mean size), and too low in 16. Against seven measured activation energies of eliminations from silanes, halodisilanes and germanes in the gas, r²SCAN+rVV10 with zero-point terms was off by 0.18 eV on average (8%), and missed our mark on the changes between like reactions (0.28 eV off, or about 100% of their mean size). On those molecules ωB97M-V (7%) and CCSD(T) (5%) met our marks. The highest step of one atom's removal didn't predict the measured activation energies of eight whole etches of Si and SiO₂, and missed our mark. Three of those, all by halogens or their atoms, had a stage for which no path to a stable product was found, and the other five were off by 0.8 eV on average (about 80%). These checks, and any counts of repeated searches, are from calculations in our DFT code, another code. The quickest 26 of 28 steps that were searched afresh in both codes had the same sort of outcome, though in one a search found only a part of the path. Their r²SCAN+rVV10 barriers and other energies differed by a mean 0.018 eV (under 2%), and by at most 0.05 eV but for two reaction energies (0.13 and 0.28 eV), whose searches probably found different products. The other 2 weren't compared. RPBE has no dispersion term, so can put a state that dispersion binds, as it does a large adsorbed molecule, far too high. The methods' agreement is therefore also counted without it."}, {"for": ["F₂", "HBr", "HCl", "HF", "H₂", "H₂O", "NH₃"], "about": "Plane-wave PAW DFT on slabs in VASP 6.6.1, with no zero-point terms. A learned potential proposed the structures, r²SCAN+rVV10 converged them, and any other method is a single point on those. Where 17 saddles from the same search were set against experiments, mostly for small molecules on silicon and metals, r²SCAN+rVV10's energy from the gas was off by 0.38 eV on average (70% of their mean size), and too low in 16. Against seven measured activation energies of eliminations from silanes, halodisilanes and germanes in the gas, r²SCAN+rVV10 with zero-point terms was off by 0.18 eV on average (8%), and missed our mark on the changes between like reactions (0.28 eV off, or about 100% of their mean size). On those molecules ωB97M-V (7%) and CCSD(T) (5%) met our marks. The highest step of one atom's removal didn't predict the measured activation energies of eight whole etches of Si and SiO₂, and missed our mark. Three of those, all by halogens or their atoms, had a stage for which no path to a stable product was found, and the other five were off by 0.8 eV on average (about 80%). These checks, and any counts of repeated searches, are from calculations in our DFT code, another code. The quickest 26 of 28 steps that were searched afresh in both codes had the same sort of outcome, though in one a search found only a part of the path. Their r²SCAN+rVV10 barriers and other energies differed by a mean 0.018 eV (under 2%), and by at most 0.05 eV but for two reaction energies (0.13 and 0.28 eV), whose searches probably found different products. The other 2 weren't compared. RPBE has no dispersion term, so can put a state that dispersion binds, as it does a large adsorbed molecule, far too high. The methods' agreement is therefore also counted without it. A value “on a cluster” is a hybrid's on the slab, corrected to the named method on a cluster that is cut from it, and so isn't independent of that hybrid's."}], "members": [{"member": "Br₂", "note": "Its own record lists a doubt. A search for the etchant's first reaction there has a record of its own. It's to the lowest product found. The first search's product gives -1.19 eV in r²SCAN+rVV10.", "r²SCAN+rVV10": -1.75, "HSE06-D3(BJ)": -1.91, "rev-vdW-DF2": -1.58, "RPBE": -0.66}, {"member": "Cl₂", "note": "Its own record lists a doubt. A search for the etchant's first reaction there has a record of its own. It's to the lowest product found. The first search's product gives -2.14 eV in r²SCAN+rVV10.", "r²SCAN+rVV10": -2.59, "HSE06-D3(BJ)": -2.62, "rev-vdW-DF2": -2.37, "RPBE": -1.55}, {"member": "F₂", "note": "Its own record lists a doubt. A search for the etchant's first reaction there has a record of its own.", "r²SCAN+rVV10": -6.88, "CCSD(T) on a cluster": -6.92, "HSE06-D3(BJ)": -6.66, "rev-vdW-DF2": -6.5, "RPBE": -5.83, "ωB97M-V on a cluster": -7.03}, {"member": "HBr", "r²SCAN+rVV10": 0.1, "CCSD(T) on a cluster": 0.06, "HSE06-D3(BJ)": 0.01, "rev-vdW-DF2": 0.09, "RPBE": 0.7, "ωB97M-V on a cluster": -0.05}, {"member": "HCl", "r²SCAN+rVV10": 0.13, "CCSD(T) on a cluster": 0.13, "HSE06-D3(BJ)": 0.11, "rev-vdW-DF2": 0.13, "RPBE": 0.71, "ωB97M-V on a cluster": 0.0}, {"member": "HF", "r²SCAN+rVV10": -0.22, "CCSD(T) on a cluster": -0.19, "HSE06-D3(BJ)": -0.07, "rev-vdW-DF2": -0.14, "RPBE": 0.31, "ωB97M-V on a cluster": -0.31}, {"member": "H₂", "r²SCAN+rVV10": 0.82, "CCSD(T) on a cluster": 0.75, "HSE06-D3(BJ)": 0.77, "rev-vdW-DF2": 0.86, "RPBE": 1.15, "ωB97M-V on a cluster": 0.65}, {"member": "H₂O", "r²SCAN+rVV10": 0.21, "CCSD(T) on a cluster": 0.23, "HSE06-D3(BJ)": 0.31, "rev-vdW-DF2": 0.26, "RPBE": 0.8, "ωB97M-V on a cluster": 0.12}, {"member": "H₂O₂", "note": "Its own record lists a doubt. A search for the etchant's first reaction there has a record of its own.", "r²SCAN+rVV10": -4.08, "HSE06-D3(BJ)": -3.93, "rev-vdW-DF2": -3.77, "RPBE": -2.99}, {"member": "NH₃", "r²SCAN+rVV10": 0.61, "CCSD(T) on a cluster": 0.6, "HSE06-D3(BJ)": 0.64, "rev-vdW-DF2": 0.63, "RPBE": 1.22, "ωB97M-V on a cluster": 0.5}], "agreement": {"margin": 0.03, "all methods but RPBE and CCSD(T) on a cluster and ωB97M-V on a cluster": {"on_each_member's_sign": {"agree": 9, "disagree": 0, "too_close_to_tell": 1}, "on_each_pair's_order": {"agree": 44, "disagree": 0, "too_close_to_tell": 1}}, "all methods": {"on_each_member's_sign": {"agree": 7, "disagree": 2, "too_close_to_tell": 1}, "on_each_pair's_order": {"agree": 43, "disagree": 1, "too_close_to_tell": 1}}, "HSE06-D3(BJ) against r²SCAN+rVV10": {"on_each_member's_sign": {"agree": 9, "disagree": 0, "too_close_to_tell": 1}, "on_each_pair's_order": {"agree": 44, "disagree": 0, "too_close_to_tell": 1}, "mean_difference": 0.03, "mean_absolute_difference_as_percent_of_the_mean_size": 5.8, "mean_absolute_difference_in_changes_between_members_as_percent_of_their_mean_size": 5.4}, "rev-vdW-DF2 against r²SCAN+rVV10": {"on_each_member's_sign": {"agree": 10, "disagree": 0}, "on_each_pair's_order": {"agree": 44, "disagree": 0, "too_close_to_tell": 1}, "mean_difference": 0.126, "mean_absolute_difference_as_percent_of_the_mean_size": 7.4, "mean_absolute_difference_in_changes_between_members_as_percent_of_their_mean_size": 5.8}, "RPBE against r²SCAN+rVV10": {"on_each_member's_sign": {"agree": 9, "disagree": 1}, "on_each_pair's_order": {"agree": 43, "disagree": 1, "too_close_to_tell": 1}, "mean_difference": 0.751, "mean_absolute_difference_as_percent_of_the_mean_size": 43.2, "mean_absolute_difference_in_changes_between_members_as_percent_of_their_mean_size": 11.9}, "CCSD(T) on a cluster against r²SCAN+rVV10": {"on_each_member's_sign": {"agree": 7, "disagree": 0}, "on_each_pair's_order": {"agree": 20, "disagree": 0, "too_close_to_tell": 1}, "mean_difference": -0.0157, "mean_absolute_difference_as_percent_of_the_mean_size": 2.3, "mean_absolute_difference_in_changes_between_members_as_percent_of_their_mean_size": 1.8}, "ωB97M-V on a cluster against r²SCAN+rVV10": {"on_each_member's_sign": {"agree": 5, "disagree": 1, "too_close_to_tell": 1}, "on_each_pair's_order": {"agree": 20, "disagree": 0, "too_close_to_tell": 1}, "mean_difference": -0.127, "mean_absolute_difference_as_percent_of_the_mean_size": 9.9, "mean_absolute_difference_in_changes_between_members_as_percent_of_their_mean_size": 1.6}}}]}